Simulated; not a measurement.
{"formula": "NiCo2SiO4", "space_group": "Cm", "property": "effective masses", "method": {"name": "r²SCAN+U without spin–orbit coupling or phonons, as the bare bands' conductivity masses, averaged over each edge's carriers at 300 K", "program": "The DFT code and BoltzTraP2 26.3.1"}, "notes": ["A carrier's mass is the harmonic mean over directions.", "The distance to the next band is the least at one k-point, among the states within 0.1 eV of the edge.", "A density-of-states mass is that of one band with both spins which would hold as many carriers.", "The moments are held in their order, which a real crystal may have lost at 300 K. Another order, even of nearly the same energy, can halve or double a heavy mass.", "These masses can depend strongly on the U, and with the same U two codes differed by a quarter in one of our tests. Real carriers in such a crystal may hop as small polarons, which are left out.", "Coordinates of k are in the reciprocal axes of the conventional cell.", "The remaining notes are on the crystal's structure and ground state.", "In our tests on oxides, the gap in r²SCAN with a U missed measured ones by 0.5 eV on average, and was about as often too wide as too narrow.", "r²SCAN+U can choose the wrong magnetic order, or give one to a crystal that really has none.", "With a U, an order of the d orbitals can distort a crystal far more than it really does."], "caution": "Some of these results are doubtful; see the notes after them.", "values": {"electron_mass_mₑ": 0.54, "electron_masses_by_direction_mₑ": {"along b": 0.39, "at 5° from [101]": 0.57, "at 10° from [10−1]": 0.77}, "electron_density_of_states_mass_mₑ": 0.35, "effective_density_of_conduction_states_at_300_K_per_cm3": 5.2e+18, "conduction_bottom_at": "Γ", "distance_to_the_next_conduction_band_of_its_spin_eV": 3.88, "distance_to_the_conduction_bottom_of_the_other_spin_eV": 0.89, "hole_mass_mₑ": 3.2, "hole_masses_by_direction_mₑ": {"at 7° from [101]": 1.3, "along b": 8.2, "at 9° from [10−1]": 12}, "hole_density_of_states_mass_mₑ": 3.2, "effective_density_of_valence_states_at_300_K_per_cm3": 1.4e+20, "valence_top_at": "zone-boundary point k = (0, 0, 0.5)", "distance_to_the_next_valence_band_of_its_spin_eV": 0.54, "distance_to_the_valence_top_of_the_other_spin_eV": 1.03}, "structure": {"cell": {"a": 6.549, "b": 6.372, "c": 5.204, "beta": 123.7}, "sites": [["Ni", "2a", 0, 0, 0], ["Co", "4b", 0.0847, 0.2164, 0.6304], ["Si", "2a", 0.5774, 0, 0.1342], ["O", "2a", 0.5216, 0, 0.4004], ["O", "2a", 0.8774, 0, 0.2982], ["O", "4b", 0.4594, 0.2029, 0.9044]], "relaxed_in": "r²SCAN+U (U = 2.4 eV on Ni and 2.3 eV on Co)", "starting_structure": "a calculated one from the Alexandria database"}, "ground_state": {"method": "r²SCAN+U", "program": "dft", "energy_above_hull_meV_per_atom": 286, "magnetic_order": "ferromagnetic", "kind_of_order_is_decided_in_this_method": false}, "notes_on_the_results": {"notes": ["The gap of these bands, 0.12 eV, is well under HSE06's, 0.96, but HSE06 can overstate the gaps of such compounds, so either may be the nearer.", "The real crystal may be a metal, without these band edges.", "The remaining notes are on the crystal's structure and ground state.", "The crystal's relaxation began in space group Fmm2 with 8 atoms in the primitive cell, and didn't keep that symmetry.", "The lowest calculated mixture of competing phases rests on the fitted energy of Ni, with which that metal's compounds are usually off by 0.1 eV for each of its atoms, and seldom by over 0.3. Alloys and other metal-rich compounds of Ni are left out in r²SCAN+U, and one of them might lower the mixture.", "The magnetic order is undecided, since an order that lay near or below parallel spins in rougher runs has no final run on this structure.", "The gap depends on the magnetic order: on the k-points of the final runs in r²SCAN+U, an order with opposed spins at +3.7 meV per Ni or Co atom has a gap about 0.7 eV wider than the given order's."], "on_the_method": {"known_error": "We have no test on magnets or on bands as narrow as its holes', whose masses depend strongly on the functional and the U, and whose real carriers often hop as small polarons."}}, "run_times": {"this_property": ["r²SCAN+U single point with band energies, 5 runs (8 atoms, 448 k-points, spin-polarised): from 26 s (bands at 320 k-points) to 35 s (bands at 301 k-points) on 16 vCPUs (AMD EPYC), summing to 2.6 min.", "BoltzTraP2, band interpolation and Boltzmann transport (8 atoms, 2 bands, 688 irreducible k-points): 10 s on 4 vCPUs (Intel Xeon).", "Together these used 42 vCPU-minutes."]}}